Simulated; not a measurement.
{"material": "amorphous Tm₀.₉Mg₀.₁O₁.₄₅ on 4H-SiC", "family": "amorphous insulators on GaN and silicon carbide", "design": {"channel": "4H-SiC", "host": "Tm", "guest": "Mg", "share": 0.1, "nitrogen": 0}, "what": "one cell of amorphous Tm₀.₉Mg₀.₁O₁.₄₅", "formula": "Mg4Tm36O58", "method": "Quenched from the melt with the learned potential PET-MAD, which also gave the vibrations, and relaxed with its cell in r²SCAN (our DFT code). The gap with vibrations is from one snapshot, so its difference from the gap at rest is noisy. A gap is at Γ. It passes over one filled level for every 20 anions, and up to as many empty ones that are spread over fewer than ten atoms. The optical permittivity is from r²SCAN in VASP.", "check_against_measurements": {"summary": "Barriers for holes were compared with 18 photoemission values from three groups, mostly of simple oxides on GaN. A change of insulator within one group's values was 0.63 eV off, against 1.03 eV for predicting no change, but among the metal oxides alone it was hardly better than predicting no change. Barriers for electrons failed the same check (1.6 eV off, no better than no change), and oxynitrides, the interface's own dipole and the other properties are unchecked.", "properties": {"barrier for holes": {"bar": "missed, with an error in a change of 0.63 eV, where 0.5 was allowed and predicting no change gives 1.03", "least_change_taken_as_resolved": "0.65 eV"}}, "failed": {"barrier for electrons": "an error in a change of 1.63 eV, against a bar of 0.50 and 1.60 for predicting no change"}}, "known_limit": "Against 12 measured cases on GaN and SiC, ten of this method's conduction edges were within about 0.8 eV, as often high as low. MgO's was about 3 eV too low, and that of an oxide of Al and Ti 1.5 eV too high. So a change in the barrier for electrons between insulators was no better than predicting none. Where our DFT code holds a lanthanide's 4f shell in the core, it uses pslibrary's PAW files with an added f projector. That projector was set by agreement with VASP, so a repeat in VASP isn't wholly independent.", "caveats": ["The learned potential treated Tm as Lu. DFT has Tm with its 4f shell in the core, so the edges leave out any 4f levels.", "By our own rule, a cell is partly crystallised if its cations' strongest Bragg peak is over half a perfect crystal's. Glassy ones have 0.15 to 0.4 of it, and some lie between.", "The hybrid's gaps of these glasses can miss those of real films by about 2 eV either way. Silica's is 9.9 eV against a measured 8.9 (Afanas'ev and Stesmans, 2000), and MgO's barriers on GaN are 2.3 eV for holes and 0.1 for electrons, against a measured 1.2 and 2.8 (Supardan and colleagues, 2019)."], "quench_ps": 14.1, "partly_crystallised": true, "density_g_cm3": 8.615, "optical_permittivity_zz": 3.721, "gap_ev": {"r2scan": 4.024, "hse06": 5.01, "dielectric_dependent_pbe0": 5.912, "dielectric_dependent_pbe0_with_vibrations": 5.724}, "cations": {"Mg": {"anions_around": 4.5, "median_bond_angstrom": 2.017}, "Tm": {"anions_around": 5.972, "median_bond_angstrom": 2.229}}, "largest_force_left_ev_angstrom": 0.011, "structure_from_learned_potential": {"lattice_angstrom": [[11.104, 0.0, 0.0], [0.0, 11.104, 0.0], [0.0, 0.0, 11.104]], "sites_fractional": [["O", 0.3081, 0.7494, 0.7741], ["Tm", 0.7656, 0.0451, 0.1757], ["O", 0.0189, 0.3661, 0.6627], ["O", 0.3843, 0.8159, 0.9865], ["Tm", 0.7725, 0.7773, 0.0171], ["Tm", 0.3047, 0.1516, 0.4132], ["O", 0.8071, 0.6013, 0.6824], ["Tm", 0.9047, 0.5813, 0.2856], ["O", 0.5717, 0.5255, 0.5301], ["O", 0.4584, 0.0873, 0.331], ["Tm", 0.3226, 0.6897, 0.1276], ["O", 0.9188, 0.9771, 0.2913], ["Tm", 0.9437, 0.7671, 0.7234], ["O", 0.2845, 0.9839, 0.5183], ["O", 0.6897, 0.2521, 0.5591], ["Tm", 0.8519, 0.215, 0.6722], ["Tm", 0.0777, 0.337, 0.8541], ["Tm", 0.2065, 0.1405, 0.1278], ["O", 0.2687, 0.2813, 0.2655], ["Tm", 0.6009, 0.5151, 0.1091], ["O", 0.1386, 0.1815, 0.5155], ["O", 0.5249, 0.0226, 0.6445], ["Tm", 0.5043, 0.2041, 0.1784], ["Mg", 0.8012, 0.5303, 0.8499], ["O", 0.5412, 0.3458, 0.048], ["O", 0.4141, 0.8318, 0.2306], ["O", 0.6127, 0.0993, 0.0624], ["O", 0.9032, 0.6896, 0.8945], ["O", 0.6182, 0.8654, 0.9233], ["Tm", 0.6639, 0.6957, 0.5912], ["Tm", 0.598, 0.1105, 0.462], ["O", 0.7825, 0.8506, 0.6442], ["Tm", 0.3894, 0.4044, 0.9065], ["O", 0.6658, 0.8718, 0.1582], ["O", 0.2633, 0.2885, 0.7892], ["O", 0.28, 0.731, 0.5152], ["O", 0.9327, 0.4401, 0.9407], ["O", 0.5514, 0.7783, 0.7153], ["O", 0.0796, 0.2405, 0.0213], ["Tm", 0.5854, 0.3794, 0.6641], ["Tm", 0.0354, 0.5994, 0.0032], ["Tm", 0.6602, 0.9447, 0.7557], ["Mg", 0.788, 0.3153, 0.3437], ["O", 0.5127, 0.2656, 0.8147], ["O", 0.5036, 0.769, 0.4822], ["O", 0.766, 0.1014, 0.8059], ["Tm", 0.9663, 0.0671, 0.9355], ["O", 0.0669, 0.6373, 0.6536], ["Tm", 0.2454, 0.5904, 0.7081], ["Tm", 0.9369, 0.5091, 0.575], ["O", 0.4254, 0.5663, 0.0225], ["O", 0.0396, 0.9116, 0.8088], ["O", 0.0259, 0.8596, 0.556], ["O", 0.1206, 0.9924, 0.0376], ["O", 0.5578, 0.6052, 0.2765], ["O", 0.1792, 0.0418, 0.2931], ["O", 0.2675, 0.4796, 0.5244], ["Tm", 0.208, 0.325, 0.61], ["Tm", 0.4057, 0.5992, 0.4392], ["O", 0.3005, 0.5745, 0.2799], ["O", 0.6841, 0.9572, 0.4022], ["O", 0.6731, 0.1962, 0.2917], ["Mg", 0.6732, 0.5379, 0.3874], ["O", 0.0185, 0.1591, 0.7722], ["O", 0.1189, 0.7872, 0.3152], ["Tm", 0.1726, 0.4498, 0.3152], ["O", 0.9076, 0.0821, 0.5367], ["Tm", 0.8552, 0.9009, 0.4653], ["Tm", 0.2156, 0.8766, 0.9033], ["O", 0.1853, 0.5054, 0.879], ["Tm", 0.5009, 0.9384, 0.0697], ["O", 0.9112, 0.7062, 0.142], ["O", 0.4414, 0.5174, 0.7671], ["O", 0.9512, 0.2677, 0.2917], ["Tm", 0.3957, 0.143, 0.7291], ["O", 0.8751, 0.9377, 0.0441], ["Tm", 0.5977, 0.8015, 0.3199], ["O", 0.1547, 0.7435, 0.0462], ["Tm", 0.0289, 0.865, 0.1636], ["O", 0.0413, 0.5596, 0.4183], ["O", 0.7395, 0.3662, 0.7845], ["O", 0.7718, 0.4517, 0.2004], ["O", 0.835, 0.1868, 0.0423], ["O", 0.764, 0.7063, 0.4066], ["Tm", 0.9304, 0.3378, 0.1098], ["Tm", 0.0156, 0.1191, 0.3792], ["Tm", 0.6766, 0.2321, 0.9269], ["Tm", 0.2758, 0.8772, 0.36], ["O", 0.0456, 0.4912, 0.1734], ["Mg", 0.1073, 0.7138, 0.4838], ["O", 0.2746, 0.9981, 0.7607], ["O", 0.8174, 0.4583, 0.4348], ["O", 0.3912, 0.2424, 0.5654], ["Tm", 0.1037, 0.0169, 0.6507], ["Tm", 0.3895, 0.8575, 0.6282], ["O", 0.669, 0.6087, 0.9578], ["Tm", 0.4924, 0.695, 0.8762], ["O", 0.3774, 0.0986, 0.0713]]}, "structure_after_r2scan": {"lattice_angstrom": [[11.035, 0.216, 0.114], [0.216, 11.106, -0.114], [0.114, -0.114, 11.183]], "sites_fractional": [["O", 0.3188, 0.7376, 0.7758], ["Tm", 0.7825, 0.0431, 0.1892], ["O", 0.0155, 0.3558, 0.6624], ["O", 0.3854, 0.8217, 0.9956], ["Tm", 0.7781, 0.7785, 0.0198], ["Tm", 0.2955, 0.178, 0.3845], ["O", 0.8145, 0.5914, 0.6816], ["Tm", 0.8858, 0.5835, 0.2911], ["O", 0.569, 0.5193, 0.5345], ["O", 0.4504, 0.0798, 0.3251], ["Tm", 0.3149, 0.7019, 0.1431], ["O", 0.9413, 0.9608, 0.3021], ["Tm", 0.9441, 0.7547, 0.7249], ["O", 0.2038, 0.0483, 0.4987], ["O", 0.6961, 0.2425, 0.5628], ["Tm", 0.8512, 0.2122, 0.6846], ["Tm", 0.0751, 0.3296, 0.8537], ["Tm", 0.2169, 0.1409, 0.1019], ["O", 0.2987, 0.2875, 0.2223], ["Tm", 0.5989, 0.5203, 0.1116], ["O", 0.1312, 0.2948, 0.4203], ["O", 0.5168, 0.0169, 0.6395], ["Tm", 0.4953, 0.2255, 0.1863], ["Mg", 0.8025, 0.5252, 0.8532], ["O", 0.5439, 0.3488, 0.0451], ["O", 0.4275, 0.8347, 0.237], ["O", 0.6214, 0.1061, 0.0973], ["O", 0.9054, 0.6801, 0.8958], ["O", 0.6216, 0.8709, 0.9272], ["Tm", 0.6729, 0.6834, 0.5816], ["Tm", 0.5707, 0.1211, 0.4728], ["O", 0.7832, 0.8451, 0.6449], ["Tm", 0.3881, 0.4021, 0.9232], ["O", 0.6748, 0.8711, 0.1631], ["O", 0.2585, 0.2964, 0.7728], ["O", 0.2851, 0.7655, 0.5039], ["O", 0.9294, 0.4337, 0.9453], ["O", 0.5581, 0.7682, 0.719], ["O", 0.0716, 0.2325, 0.0169], ["Tm", 0.5817, 0.3817, 0.6782], ["Tm", 0.0327, 0.5879, 0.0118], ["Tm", 0.6567, 0.9401, 0.7552], ["Mg", 0.7761, 0.2797, 0.4002], ["O", 0.5074, 0.2564, 0.8128], ["O", 0.5163, 0.7745, 0.4878], ["O", 0.7632, 0.0925, 0.8052], ["Tm", 0.9664, 0.0628, 0.9371], ["O", 0.077, 0.6224, 0.6568], ["Tm", 0.2507, 0.574, 0.7343], ["Tm", 0.9445, 0.5008, 0.5662], ["O", 0.4223, 0.5704, 0.0288], ["O", 0.038, 0.8993, 0.8104], ["O", 0.0217, 0.844, 0.5564], ["O", 0.1267, 0.9875, 0.0306], ["O", 0.5682, 0.6044, 0.2903], ["O", 0.1871, 0.0598, 0.2694], ["O", 0.2853, 0.4972, 0.552], ["Tm", 0.2077, 0.335, 0.5914], ["Tm", 0.4096, 0.6098, 0.441], ["O", 0.3109, 0.5668, 0.2858], ["O", 0.6944, 0.992, 0.389], ["O", 0.6056, 0.2888, 0.3371], ["Mg", 0.6439, 0.4666, 0.3762], ["O", 0.0186, 0.1511, 0.7748], ["O", 0.1745, 0.7911, 0.2748], ["Tm", 0.1722, 0.4471, 0.302], ["O", 0.93, 0.086, 0.5432], ["Tm", 0.8557, 0.9037, 0.4686], ["Tm", 0.2183, 0.8669, 0.9002], ["O", 0.1884, 0.4906, 0.8999], ["Tm", 0.5069, 0.9449, 0.0792], ["O", 0.9178, 0.7041, 0.146], ["O", 0.4494, 0.5081, 0.7848], ["O", 0.887, 0.2085, 0.2788], ["Tm", 0.3817, 0.1435, 0.7287], ["O", 0.8822, 0.9368, 0.0529], ["Tm", 0.6089, 0.8019, 0.323], ["O", 0.1548, 0.7336, 0.031], ["Tm", 0.0398, 0.8594, 0.1564], ["O", 0.0418, 0.5704, 0.4106], ["O", 0.7345, 0.3594, 0.7923], ["O", 0.771, 0.4628, 0.188], ["O", 0.8311, 0.1839, 0.0315], ["O", 0.7789, 0.7263, 0.4109], ["Tm", 0.911, 0.3318, 0.1163], ["Tm", 0.0261, 0.1169, 0.3777], ["Tm", 0.6671, 0.2192, 0.9342], ["Tm", 0.2861, 0.9038, 0.36], ["O", 0.0353, 0.4744, 0.1768], ["Mg", 0.1213, 0.7057, 0.4927], ["O", 0.2752, 0.984, 0.7453], ["O", 0.8153, 0.449, 0.4324], ["O", 0.3859, 0.229, 0.5538], ["Tm", 0.09, 0.0026, 0.6525], ["Tm", 0.399, 0.8486, 0.6385], ["O", 0.6692, 0.6143, 0.9638], ["Tm", 0.4961, 0.6936, 0.8856], ["O", 0.392, 0.1082, 0.0381]]}, "run_times": ["r²SCAN and HSE06 on the channel's crystal in our DFT code (8 atoms): 8 s on 16 vCPUs (Intel Xeon).", "melt, quench and vibrations of the glass with PET-MAD, 6 runs (98 atoms): 1,657 to 2,097 s each on 4 vCPUs (AMD EPYC).", "r²SCAN relaxation of the glass in our DFT code, 6 runs (98 atoms): 132 to 425 s each on 16 vCPUs (AMD EPYC, Intel Xeon).", "levels of the glass in our DFT code, once with HSE06 and twice with dielectric-dependent PBE0, 6 runs (98 atoms): 225 to 449 s each on 16 vCPUs (AMD EPYC, Intel Xeon).", "melt and quench of the insulator on the channel with PET-MAD, 10 runs (273 atoms): 746 to 1,688 s each on 16 vCPUs (AMD EPYC, Intel Xeon).", "r²SCAN relaxation of the stack in our DFT code, 10 runs (369 atoms): 211 to 372 s each on 16 vCPUs (AMD EPYC, Intel Xeon)."]}